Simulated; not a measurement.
{"formula": "Ag2ZnIn2S5", "space_group": "Cm", "property": "self-trapping of a carrier as a small polaron", "of": {"carrier": "hole"}, "method": {"name": "r²SCAN supercell at one k-point, searched from several distortions in PBEsol, with the carrier's self-interaction avoided by taking its energy from an orbital of the distorted, neutral cell and its forces from a run with a twentieth of it", "program": "VASP 6.6.1, with our DFT code for the permittivities", "known_error": "In 34 cases in oxides and halides, of which only three were free holes, it agreed with measurement on whether a carrier traps itself."}, "notes": ["Only a few of the crystal's bonds and sites were distorted, so a trap elsewhere isn't ruled out.", "The remaining notes are on the crystal's structure and ground state.", "r²SCAN puts Cu's and Ag's filled d levels too high, so such a compound's gap is typically 0.6 to 1.1 eV too narrow, and can close."], "structure": {"cell": {"a": 20.972, "b": 3.984, "c": 5.849, "beta": 106.12}, "sites": [["Ag", "2a", 0, 0, 0], ["Ag", "2a", 0.2118, 0, 0.206], ["Zn", "2a", 0.4117, 0, 0.4127], ["In", "2a", 0.6032, 0, 0.6118], ["In", "2a", 0.8092, 0, 0.8003], ["S", "2a", 0.1066, 0, 0.8678], ["S", "2a", 0.3167, 0, 0.067], ["S", "2a", 0.5033, 0, 0.2746], ["S", "2a", 0.7061, 0, 0.4747], ["S", "2a", 0.903, 0, 0.6209]], "relaxed_in": "r²SCAN", "starting_structure": "a calculated one, made by putting other elements into a structure from the Materials Project or the Crystallography Open Database and relaxing it with the learned potential PET-OMat"}, "values": {"trapping_energy_eV": 0.0}, "ground_state": {"method": "r²SCAN", "program": "our DFT code", "energy_above_hull_meV_per_atom": 21, "magnetic_order": "none"}, "notes_on_the_results": {"notes": ["The supercell has 50 atoms, and its images lie 9.9 Å apart. In that cell, at one mean-value k-point, away from Γ, VASP relaxed six starting distortions with PBEsol, in which none bound the hole, and then the likeliest of them with r²SCAN. In r²SCAN, at that k-point, the undistorted cell's highest filled orbital is 54% on S and 42% on Ag, counting only what lies within spheres about the atoms.", "No self-trapped hole was found. From the likeliest starting structure it spread too far to count as localised in both functionals, even when the forces that it exerts on the atoms were artificially increased. So the trapping energy is given as 0. A large polaron, wider than the cell, isn't ruled out.", "A starting distortion around a single atom was calculated for S and Ag, and for no other element. A lower state may have been missed, since the starting structures covered two of the five sites of S."]}, "run_times": {"this_property": ["Our DFT code, r²SCAN single point (10 atoms, 40 k-points): 11 s on 4 vCPUs (Intel Xeon Platinum 8259CL).", "Our DFT code, r²SCAN DFPT Γ-point phonons, permittivity and Born charges with their ground state (10 atoms, 160 k-points, further k-points of its own for the field's response): 12 min on 4 vCPUs (Intel Xeon Platinum 8124M)."]}}